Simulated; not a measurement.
{"formula": "Pd2US4", "space_group": "I4_1/a", "property": "surface energy and band edges", "of": {"face": "(0 0 1)", "termination": "half a plane of Pd, with 2 S at 0.88 Å beneath it as cut"}, "method": {"name": "r²SCAN on a slab, with HSE06 for the band edges that are marked so", "program": "dft", "known_error": "Magnets with a gap are untested, and on ten faces of other crystals ionisation energies were on average 0.8 eV too low in r²SCAN and 0.4 eV off in HSE06, and up to 1.7 and 1.1 too low."}, "notes": ["Its f electrons can settle in other orbitals than the crystal's, which isn't checked directly. In our tests that moved a metal's surface energy by about 0.1 J/m², and made an oxide's far too high.", "The band edges are the crystal's own, and leave out the face's states in the gap.", "The moments are sizes, for each element's outermost atoms, however deep those lie. Each is within a sphere whose radius is about 0.4 of its atom's shortest bond, so a change in that bond at the face changes the value by that alone.", "The cut leaves half of one plane on each side, and a face that ends in a whole plane can have very different values.", "The cut breaks 8.7 Pd–S (2.33 to 2.35 Å) and 8.7 U–S (2.91 Å) bonds per nm², for the two new faces together.", "The slab's atoms weren't shaken in DFT, so any distortion that orders the orbitals at the face may have been missed. In our tests with a U on six faces whose ions have a choice of orbitals, shaking lowered two surface energies, by 12 and 23%.", "The slab is bare and stoichiometric. A learned potential (PET-OMat) chose its cut and starting positions, from which r²SCAN relaxed it, with its middle held. A reconstruction may have been missed.", "The remaining notes are on the crystal's structure and ground state.", "A partly filled 5f shell has several states in r²SCAN, and a calculation can end in one that is up to 0.1 eV per atom above the lowest, with another gap and another ranking of the magnetic orders.", "The ground state's moments on uranium are the spins alone, without the orbital moments that spin–orbit coupling brings. The real moments on uranium, and their order, may be quite different, or they may vanish.", "r²SCAN puts the filled 5f levels of uranium too high and the empty ones too low, so the real gap may be much wider than r²SCAN's.", "The ground state's two gaps alone don't show whether spin–orbit coupling has inverted the bands.", "With spin–orbit coupling a gap in r²SCAN is usually too narrow, unless the bands are inverted, so it needn't be nearer the real one than the gap without.", "r²SCAN can choose the wrong magnetic order, or give one to a crystal that really has none."], "caution": "Some of these results are doubtful; see the notes after them.", "values": {"surface_energy_J_per_m2": 1.09, "ionisation_energy_eV": 6.11, "electron_affinity_eV": 5.48, "ionisation_energy_hse06_eV": 6.84, "electron_affinity_hse06_eV": 5.27, "gap_at_face_eV": 0.35, "empty_surface_states_below_conduction_bottom_eV": 0.27, "tensile_surface_stress_averaged_over_directions_N_per_m": 0.5, "outer_atoms_move_out_from_slab_middle_A": {"Pd": -1.2}, "moment_within_spheres_of_topmost_atoms_μB": {"U": 0.12}, "their_moment_within_spheres_in_the_crystal_μB": {"U": 1.96}}, "structure": {"origin_choice": 2, "cell": {"a": 6.792, "c": 11.876}, "sites": [["Pd", "8c", 0, 0, 0], ["U", "4b", 0, 0.25, 0.625], ["S", "16f", 0.1505, 0.0516, 0.8242]], "relaxed_in": "r²SCAN", "starting_structure": "a calculated one from the Materials Project", "slab": {"atoms": 42, "thickness_A": 17.8, "surface_cell": {"a": 6.79, "b": 6.79, "gamma": 90.0}}}, "ground_state": {"method": "r²SCAN", "program": "dft", "energy_above_hull_meV_per_atom": 7, "magnetic_order": "ferromagnetic"}, "notes_on_the_results": {"notes": ["Relaxing moves S atoms by up to 1.7 Å, so the values are of a face that has rearranged, and may no longer end as it was cut.", "The slab was started in the crystal's magnetic order, and no other was tried at the face. Some U atoms near a face lost over 1.5 μB. That may be real, but the run may also have settled in a higher state, which would make its values false.", "The values leave out spin–orbit coupling, which takes the crystal's gap from 0.63 to 0.39 eV, and can move both band edges. If it inverts the bands, the real face may have states that cross the gap."]}, "run_times": {"this_property": ["The learned potential PET-OMat, first guess at the structure, which DFT may not use (14 atoms): 8 s on 4 vCPUs (AMD EPYC).", "The learned potential PET-OMat, screening and relaxations of candidate slabs, 3 runs (at most 96 atoms): from 71 s (1 face) to 3.5 min (12 faces) on 16 vCPUs, summing to 6.7 min.", "r²SCAN single point, 20 runs (spin-polarised): from 48 s (28 atoms, 9 k-points, cell with vacuum) to 18 min (112 atoms, 8 k-points, cell with vacuum) on 16 vCPUs, summing to 2.1 h.", "r²SCAN single point, 3 runs (spin-polarised, cell with vacuum): from 23 min (84 atoms, 40 k-points) to 38 min (112 atoms, 32 k-points) on 32 vCPUs (Intel Xeon), summing to 91 min.", "r²SCAN single point (14 atoms, 120 k-points, spin-polarised): 2.1 min on 4 vCPUs (Intel Xeon).", "r²SCAN relaxation in a fixed cell, 8 runs (spin-polarised, cell with vacuum): from 1.9 min (28 atoms, 12 k-points, 6 steps) to 20 min (70 atoms, 6 k-points, 11 steps) on 16 vCPUs (Intel Xeon), summing to 82 min.", "r²SCAN relaxation in a fixed cell (112 atoms, 15 k-points, spin-polarised, cell with vacuum, 15 steps): 57 min on 32 vCPUs (Intel Xeon).", "r²SCAN single point with band energies, 3 runs (spin-polarised, cell with vacuum): from 7.0 min (42 atoms, 25 k-points, bands at 20 k-points) to 16 min (84 atoms, 12 k-points, bands at 17 k-points) on 16 vCPUs (Intel Xeon), summing to 32 min.", "r²SCAN single point with band energies, 2 runs (14 atoms, bands at 1 k-point, spin-polarised): 16 s (3×3×3 k-mesh) and 35 s (75 k-points) on 4 vCPUs (Intel Xeon).", "HSE06 single point with band energies, 2 runs (14 atoms, 3×3×3 k-mesh, bands at 5 k-points, spin-polarised): 3.1 to 13 min each on 16 vCPUs (Intel Xeon).", "PBEsol+U single point, 2 runs (14 atoms, 16 k-points, spin-polarised): 23 to 38 s each on 4 vCPUs (AMD EPYC).", "PBEsol+U search for the lowest filling of the orbitals (14 atoms, 16 k-points, spin-polarised, light settings): 8.2 min on 4 vCPUs (AMD EPYC).", "HSE06 single point, 2 runs (28 atoms, 9 k-points, spin-polarised, cell with vacuum): 2.1 to 2.9 h each on 16 vCPUs.", "HSE06 single point, with its SCF unconverged (56 atoms, 6 k-points, spin-polarised, cell with vacuum): 16 min on 32 vCPUs (Intel Xeon).", "HSE06 single point, unfinished (56 atoms, 6 k-points, spin-polarised, cell with vacuum): 5.0 h on 32 vCPUs (Intel Xeon).", "Together these used 398 vCPU-hours.", "These runs were for 4 cuts of its faces together."]}}